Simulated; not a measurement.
{"material": "P3₁21 GeO₂(10-10) on graphene", "what": "A dielectric film's permittivity, and the inverse capacitance of its ideal interface, calculated in r²SCAN+rVV10", "check_against_measurements": "The interface capacitance from this method failed its check against measurements, so it is only an ideal, abrupt interface's and shouldn't be taken for a real device's. On six measured capacitors it did worse than guessing, being about 60 m²/F too low for two of amorphous Al₂O₃, for which sapphire stood in, and from 7 too low to 9 too high for the others. The permittivities were far better than guessing, but also missed the bars that were set beforehand: the static one through a few crystals with soft modes, and the electronic one narrowly.", "cell": {"method": "Both lattices are from r²SCAN+rVV10 in VASP, and the channel is strained to fit the film. This is the pair's smallest fit, whose faces needn't be those that would grow. The learned potential PET-MAD, with D3's dispersion, relaxed 32 placings and chose the endings and how the two lie, on a thicker channel that was then cut to one layer. r²SCAN+rVV10 in our DFT code then relaxed the stack to 0.01 eV/Å, within any symmetry that it nearly had, and with the channel's furthest plane of atoms held where that potential left it. The DFT runs have no spin. It wasn't searched for unstable modes, and nothing tests whether the two would react.", "film": {"bulk_lattice_lengths_A": [4.927, 4.927, 5.651], "atoms": 135, "thickness_between_outer_atoms_A": 19.4, "plane_at_the_interface_before_relaxing": "6 O"}, "channel": {"bulk_lattice_lengths_A": [2.456, 2.456, 6.64], "atoms": 32, "thickness_between_outer_atoms_A": 0.1, "plane_at_the_interface_before_relaxing": "32 C", "strain_in_the_plane": "+0.3% and −0.4%"}, "shortest_distance_across": "2.98 Å, from the channel's C to the film's O"}, "warnings": ["The film meets the channel with a bare cut of its crystal, whose atoms lack neighbours. A real, passivated face may lie further off, and each Å of vacuum adds 11.3 m²/F."], "with_frozen_ions": {"method": "r²SCAN+rVV10, with electrons and then holes drawn in by a charged sheet over the film. The ions are frozen.", "program": "our DFT code", "no_value": "The gate changed the filling of the film's own levels by more than our limit, which is 2% of the added carriers, with both electrons and holes. That says nothing of a real stack's leakage, since this functional's gaps are too narrow and the levels may belong to the film's cut faces."}, "bulk_crystal": {"method": "The dielectric response of the film's bulk crystal in r²SCAN+rVV10, along the film's normal, at 0 K and in a fixed cell", "program": "our DFT code", "known_error": "Against measurements, the electronic value was 5% too high on average (41 crystals). The static one was a median of 5% off (43), but up to 60% too high where a mode is soft, and over three times too high in rutile.", "pressure_at_this_lattice_GPa": -0.1, "static_permittivity": 6.02, "electronic_permittivity": 2.99}, "structure": {"about": "As relaxed above. The first 135 atoms are the film's.", "cell_in_the_plane_A": [[4.927, 0.0], [0.0, 16.952]], "symbols": "O Ge O O O Ge Ge O O O Ge O O O Ge Ge O O O Ge O O O Ge Ge O O O Ge O O O Ge Ge O O O Ge O O O Ge Ge O O O Ge O O O Ge Ge O O O Ge O O O Ge Ge O O O Ge O O O Ge Ge O O O Ge O O O Ge Ge O O O Ge O O O Ge Ge O O O Ge O O O Ge Ge O O O Ge O O O Ge Ge O O O Ge O O O Ge Ge O O O Ge O O O Ge Ge O O O Ge O O O Ge Ge O O C C C C C C C C C C C C C C C C C C C C C C C C C C C C C C C C", "positions_A": "2.49 -0.09 28.09; 3.18 1.26 27.22; 3.02 2.75 28.10; -0.10 0.83 26.84; 0.76 3.80 26.68; 2.41 4.07 27.14; -0.07 16.35 25.80; 3.26 4.42 25.61; 2.47 1.67 25.67; 0.60 -0.09 24.28; 1.68 1.30 24.18; 0.83 2.77 23.82; 2.81 0.84 22.93; 3.53 3.77 22.46; 0.25 3.27 22.25; 2.64 -0.51 21.82; 1.07 4.61 21.49; 0.43 1.82 21.28; 3.26 0.02 20.29; -0.60 1.37 19.95; 3.41 2.81 19.58; 0.41 0.84 18.64; 1.16 3.84 18.30; 2.78 3.28 18.02; 0.13 -0.52 17.58; 3.61 4.62 17.27; 2.91 1.82 17.05; 0.75 0.03 16.05; 1.80 1.39 15.77; 0.94 2.92 15.61; 2.71 0.89 14.38; 3.53 4.00 14.24; 0.24 3.44 14.10; 2.54 16.37 13.43; 1.06 4.64 13.13; 0.18 1.90 13.30; 3.30 -0.04 11.94; -0.62 1.38 11.88; 3.17 2.61 11.32; 0.83 0.90 11.04; 0.62 3.50 10.57; 2.07 2.79 9.93; 0.90 0.13 9.46; 3.08 4.02 9.14; 1.74 1.52 8.75; 2.51 5.58 28.04; 3.19 6.92 27.14; 3.02 8.40 28.05; -0.08 6.49 26.77; 0.74 9.44 26.65; 2.39 9.72 27.11; -0.04 5.04 25.76; 3.23 10.09 25.59; 2.48 7.32 25.59; 0.63 5.54 24.24; 1.69 6.94 24.11; 0.79 8.38 23.74; 2.82 6.52 22.85; 3.47 9.39 22.42; 0.20 8.91 22.18; 2.71 5.15 21.76; 1.02 10.28 21.48; 0.38 7.52 21.13; 3.32 5.65 20.20; -0.63 7.04 19.80; 3.26 8.39 19.41; 0.41 6.59 18.48; 0.98 9.39 18.12; 2.64 8.92 17.88; 0.33 5.15 17.49; 3.44 10.34 17.25; 2.81 7.61 16.74; 0.90 5.64 15.91; 1.77 7.10 15.45; 0.63 8.35 15.03; 2.75 6.73 14.05; 3.40 9.58 13.86; 0.03 8.89 13.48; 2.72 5.18 13.24; 0.90 10.28 12.81; 0.12 7.60 12.29; 3.39 5.49 11.64; -0.77 7.40 10.74; 3.07 9.02 11.21; 0.16 6.14 9.88; 0.23 8.87 9.85; 1.97 8.78 9.71; 4.27 4.65 10.27; 2.76 10.18 8.98; 2.76 7.25 9.53; 2.48 11.21 28.03; 3.17 12.56 27.15; 3.01 14.03 28.07; -0.10 12.13 26.78; 0.74 15.09 26.69; 2.39 15.37 27.16; -0.07 10.69 25.75; 3.23 15.74 25.64; 2.47 12.98 25.60; 0.61 11.19 24.24; 1.68 12.59 24.12; 0.78 14.04 23.76; 2.81 12.15 22.86; 3.45 15.03 22.45; 0.18 14.55 22.20; 2.66 10.79 21.76; 1.00 15.93 21.51; 0.37 13.16 21.15; 3.29 11.28 20.22; -0.65 12.67 19.83; 3.25 14.04 19.47; 0.38 12.18 18.51; 0.94 14.99 18.18; 2.60 14.53 17.93; 0.18 10.80 17.46; 3.40 15.97 17.34; 2.82 13.18 16.85; 0.85 11.24 15.91; 1.77 12.68 15.54; 0.69 13.99 15.20; 2.73 12.26 14.15; 3.40 15.05 14.18; 0.05 14.49 13.66; 2.52 10.89 13.09; 0.89 15.94 13.11; 0.36 13.22 12.49; 3.12 11.56 11.54; -0.62 13.04 11.01; 3.20 14.45 11.45; 0.27 11.61 10.22; 1.73 15.58 9.30; 3.35 15.23 9.85; -0.95 10.40 10.27; -0.78 -0.26 9.19; 4.24 13.80 9.33; 3.08 10.78 6.08; 4.31 11.49 6.06; 1.85 12.90 6.02; 3.08 13.61 6.02; 0.62 10.78 6.08; 1.85 11.49 6.06; 4.31 12.90 6.02; 0.62 13.60 6.01; 3.08 15.02 6.01; 4.31 15.73 6.00; 1.85 0.18 6.04; 3.08 0.89 6.04; 0.61 15.02 6.00; 1.84 15.72 6.01; 4.31 0.19 6.03; 0.62 0.89 6.05; 3.08 2.31 6.07; 4.31 3.02 6.10; 1.85 4.43 6.13; 3.09 5.13 6.14; 0.62 2.31 6.08; 1.85 3.01 6.10; 4.32 4.43 6.13; 0.62 5.13 6.14; 3.09 6.55 6.14; 4.32 7.25 6.14; 1.85 8.66 6.12; 3.08 9.37 6.11; 0.62 6.55 6.14; 1.86 7.25 6.13; 4.32 8.66 6.12; 0.62 9.37 6.10"}, "run_times": ["structure search with the learned potential PET-MAD and D3 (263 atoms): 1,748 s on 16 vCPUs (AMD EPYC).", "r²SCAN+rVV10 relaxation of the stack in our DFT code (167 atoms): 1,162 s on 32 vCPUs (AMD EPYC).", "r²SCAN+rVV10 gating of the stack with frozen ions in our DFT code (167 atoms): 543 s on 32 vCPUs (AMD EPYC).", "r²SCAN+rVV10 gating of the stack in our DFT code, with no result: 534 s on 32 vCPUs (AMD EPYC).", "r²SCAN+rVV10 dielectric response of the bulk crystal in our DFT code (9 atoms): 50 s on 16 vCPUs (AMD EPYC)."]}